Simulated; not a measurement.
{"material": "amorphous Hf₉₀Zr₁₀ oxide", "family": "amorphous high-κ oxides", "design": {"base": "Hf", "second": "Zr", "second_percent": 10, "third": null, "third_percent": 0, "fourth": null, "fourth_percent": 0, "nitrogen": 0}, "nominal_atomic_percent": {"Hf": 30.0, "O": 66.67, "Zr": 3.33}, "method": "One cell of this glass, which learned potentials quenched from the melt and DFT then relaxed. One cell's values scatter about the glass's. Springs kept the hot anions from pairing. So fast a quench leaves more disorder than a real glass has, and the composition may really crystallise or unmix. VASP then calculated the cells in r²SCAN+rVV10 at one k-point, without spin. A learned potential proposes how the ions follow a strain or a field, and directions in which it slides are pinned. That can leave one cell's modulus a fifth too high. The moduli are Voigt's averages, an upper bound. Neighbours are counted within 1.32 times the cation's usual distance to its three nearest anions, and their means are over the cations. The mean bond length averages each kind of bond's median. The formation energy is from the elements' crystals and molecules, with no correction. The electrons' responses are plain r²SCAN's. The spectrum is of independent electrons on a finer mesh, with the empty bands raised by HSE06's shift. Tauc's line is fitted where α is 30,000 to 200,000 per cm, and no gap is given where it ends well below the cells' lowest transitions. The index is at 633 nm, from ε∞ in a finite field, with that spectrum's dispersion.", "check_against_measurements": {"summary": "Against measurements on dense films and bulk glasses of oxides and oxynitrides, this method's mean error, and its root-mean-square error in a change, were: density 1% low and 5% (45 cases); Young's modulus 18% low and 21% (29 cases); index 1% high and 3% (34 cases); dielectric constant κ 3% low and 37% (76 cases); Tauc gap 13% low and 23% (31 cases, and 1 with no value). Over amorphous materials of all sorts, they were 1% high and 2% for 50 bond lengths, and 1% high and 13% for 53 coordination numbers. No formation energy or thermal conductivity was compared.", "properties": {"density": {"bar": "met", "least_change_taken_as_resolved": "12%"}, "Young's modulus": {"bar": "missed, with an error in a change of 21% (23% among films), against a bar of 11% and 64% for predicting no change", "least_change_taken_as_resolved": "26%"}, "refractive index": {"bar": "missed, with an error in a change of 4.1% among films, against a bar of 3.5% and 19% for predicting no change", "least_change_taken_as_resolved": "7%"}, "dielectric constant κ": {"bar": "missed, with an error in a change of 37% (45% among films), against a bar of 15% and 90% for predicting no change", "least_change_taken_as_resolved": "57%"}, "Tauc gap": {"bar": "missed, with an error in a change of 23%, against a bar of 9% and 39% for predicting no change", "least_change_taken_as_resolved": "26%"}, "mean bond length": {"bar": "missed, with an error in a change of 2.7% among films, against a bar of 2% and 22% for predicting no change", "least_change_taken_as_resolved": "4%"}, "mean coordination number": {"bar": "missed, with an error in a change of 13% (15% among films), against a bar of 10% and 69% for predicting no change", "least_change_taken_as_resolved": "17%"}}}, "atoms_in_the_cell": {"Hf": 30, "O": 66, "Zr": 3}, "density_g_per_cm3": 9.126, "youngs_modulus_gpa": 135.725, "mean_coordination": 6.303, "mean_bond_length_angstrom": 2.113, "formation_energy_ev_per_atom": -3.71, "bulk_modulus_gpa": 125.481, "shear_modulus_gpa": 51.422, "failures": [], "structure_from_the_learned_potential": {"cubic_cell_side_angstrom": 10.702, "positions_angstrom": {"Hf": [[5.986, 1.437, 6.01], [8.052, 0.708, 1.337], [6.063, 5.955, 0.535], [3.657, 4.232, 5.165], [3.569, 6.552, 2.163], [1.554, 1.741, 8.782], [3.711, 4.309, 9.37], [2.632, 7.744, 9.875], [5.075, 1.296, 9.819], [7.67, 9.077, 7.578], [4.183, 9.712, 7.432], [7.185, 4.22, 8.567], [0.415, 7.698, 2.11], [5.779, 9.171, 0.242], [0.872, 9.593, 6.895], [2.245, 3.363, 2.243], [0.142, 3.984, 4.773], [2.33, 10.556, 1.693], [5.199, 10.382, 3.422], [9.079, 1.753, 7.268], [0.026, 9.912, 10.099], [9.005, 4.156, 1.89], [7.196, 7.885, 3.066], [9.528, 7.327, 5.334], [5.673, 3.193, 2.369], [0.542, 5.005, 10.629], [5.003, 6.514, 7.31], [2.763, 1.08, 5.234], [8.733, 7.38, 10.102], [2.203, 7.128, 5.047]], "O": [[9.858, 8.504, 0.643], [3.178, 0.099, 3.556], [4.366, 7.454, 0.3], [9.545, 0.559, 0.165], [1.752, 6.467, 0.989], [4.319, 9.896, 1.562], [10.04, 3.551, 0.344], [7.566, 2.585, 1.55], [0.371, 6.738, 3.999], [6.698, 0.238, 10.428], [4.062, 6.39, 5.506], [4.309, 9.957, 9.589], [5.456, 6.92, 2.56], [0.911, 0.249, 5.26], [10.236, 6.181, 9.204], [5.717, 4.265, 4.381], [2.612, 8.92, 6.02], [2.837, 5.245, 3.471], [5.444, 0.67, 7.827], [5.739, 3.189, 9.379], [5.25, 5.686, 9.291], [9.767, 5.25, 6.136], [10.618, 0.558, 8.111], [8.373, 7.427, 6.954], [8.872, 3.911, 3.944], [1.705, 5.147, 5.845], [6.72, 5.428, 6.994], [9.218, 8.461, 3.459], [6.093, 1.432, 3.843], [5.778, 8.513, 6.992], [0.697, 9.704, 2.676], [7.25, 7.598, 0.942], [0.65, 7.424, 6.566], [4.833, 1.95, 1.019], [6.831, 9.828, 2.017], [8.945, 0.83, 3.129], [2.151, 5.863, 9.19], [3.705, 7.796, 8.182], [8.719, 3.025, 8.686], [10.153, 2.485, 5.866], [1.561, 1.592, 2.14], [9.767, 9.34, 5.862], [7.326, 2.941, 6.503], [1.599, 0.627, 10.386], [4.62, 10.637, 5.543], [7.715, 5.525, 10.011], [3.898, 4.685, 7.385], [4.506, 4.747, 1.155], [9.343, 8.989, 8.868], [2.455, 0.488, 7.32], [4.237, 2.446, 5.978], [9.838, 6.038, 1.255], [0.386, 4.053, 2.751], [7.778, 0.298, 6.688], [3.421, 2.327, 9.058], [1.4, 8.957, 8.754], [2.526, 7.91, 3.176], [7.857, 6.495, 4.415], [1.644, 8.921, 0.577], [6.202, 8.95, 4.316], [2.211, 3.836, 0.25], [0.895, 3.671, 8.474], [1.926, 2.901, 4.79], [7.051, 4.885, 1.928], [6.946, 8.322, 9.36], [3.897, 2.955, 3.321]], "Zr": [[7.447, 4.651, 5.185], [10.102, 10.336, 4.028], [0.575, 5.509, 7.566]]}}, "structure_relaxed_by_dft": {"cubic_cell_side_angstrom": 10.674, "positions_angstrom": {"Hf": [[5.974, 1.426, 6.006], [8.01, 0.709, 1.314], [6.039, 5.923, 0.535], [3.66, 4.22, 5.169], [3.548, 6.532, 2.152], [1.535, 1.739, 8.77], [3.692, 4.292, 9.308], [2.627, 7.733, 9.842], [5.019, 1.281, 9.804], [7.662, 9.062, 7.546], [4.154, 9.686, 7.41], [7.148, 4.196, 8.543], [0.401, 7.676, 2.119], [5.761, 9.129, 0.242], [0.851, 9.575, 6.877], [2.284, 3.349, 2.223], [0.172, 4.025, 4.72], [2.328, 10.52, 1.696], [5.191, 10.348, 3.42], [9.066, 1.772, 7.234], [0.026, 9.88, 10.082], [8.979, 4.142, 1.87], [7.184, 7.854, 3.05], [9.502, 7.305, 5.323], [5.659, 3.183, 2.387], [0.544, 4.983, 10.612], [5.02, 6.521, 7.286], [2.755, 1.089, 5.214], [8.705, 7.349, 10.068], [2.207, 7.106, 5.039]], "O": [[9.83, 8.474, 0.638], [3.173, 0.09, 3.549], [4.358, 7.408, 0.283], [9.517, 0.566, 0.154], [1.747, 6.449, 0.984], [4.308, 9.832, 1.568], [10.014, 3.521, 0.331], [7.522, 2.587, 1.519], [0.365, 6.672, 3.998], [6.655, 0.241, 10.406], [4.063, 6.391, 5.496], [4.27, 9.904, 9.573], [5.433, 6.927, 2.548], [0.901, 0.254, 5.238], [10.222, 6.18, 9.195], [5.71, 4.257, 4.378], [2.608, 8.902, 6.012], [2.836, 5.232, 3.477], [5.42, 0.66, 7.82], [5.713, 3.168, 9.391], [5.246, 5.657, 9.25], [9.733, 5.244, 6.111], [10.587, 0.562, 8.085], [8.354, 7.393, 6.949], [8.875, 3.902, 3.913], [1.711, 5.148, 5.846], [6.716, 5.414, 6.97], [9.212, 8.428, 3.434], [6.091, 1.429, 3.835], [5.766, 8.497, 6.972], [0.68, 9.685, 2.667], [7.226, 7.566, 0.928], [0.644, 7.419, 6.544], [4.761, 1.929, 1.047], [6.819, 9.786, 2.01], [8.909, 0.854, 3.1], [2.15, 5.85, 9.156], [3.693, 7.763, 8.151], [8.699, 3.023, 8.669], [10.136, 2.525, 5.839], [1.566, 1.591, 2.146], [9.714, 9.321, 5.85], [7.301, 2.937, 6.506], [1.61, 0.617, 10.368], [4.611, 10.607, 5.525], [7.695, 5.495, 9.986], [3.902, 4.668, 7.342], [4.486, 4.724, 1.205], [9.317, 8.976, 8.84], [2.443, 0.487, 7.293], [4.227, 2.433, 5.98], [9.792, 6.019, 1.253], [0.426, 4.07, 2.694], [7.757, 0.314, 6.667], [3.406, 2.315, 9.004], [1.399, 8.944, 8.728], [2.5, 7.893, 3.17], [7.834, 6.478, 4.41], [1.637, 8.891, 0.583], [6.219, 8.927, 4.321], [2.222, 3.819, 0.223], [0.898, 3.67, 8.458], [1.919, 2.913, 4.778], [7.034, 4.888, 1.95], [6.924, 8.298, 9.323], [3.893, 2.922, 3.357]], "Zr": [[7.455, 4.633, 5.173], [10.056, 10.332, 4.015], [0.563, 5.498, 7.551]]}}, "run_times": ["melt and quench on the learned potential PET-MAD-S 1.6 (with VASP's single points, to correct its pressure), 6 runs (99 to 102 atoms): 5,102 to 7,380 s each on 4 vCPUs (AMD EPYC).", "r²SCAN+rVV10 relaxation in VASP, 6 runs (99 to 102 atoms): 440 to 581 s each on 16 vCPUs (AMD EPYC).", "r²SCAN response to a field in VASP, 4 runs (99 to 102 atoms): 1,794 to 3,286 s each on 16 vCPUs (AMD EPYC).", "r²SCAN+rVV10 force constants in VASP, 4 runs (99 to 102 atoms): 627 to 1,056 s each on 16 vCPUs (AMD EPYC).", "r²SCAN+rVV10 elastic constants in VASP, 6 runs (99 to 102 atoms): 819 to 1,958 s each on 16 vCPUs (AMD EPYC, Intel Xeon).", "HSE06 levels in VASP, 4 runs (99 to 102 atoms): 276 to 359 s each on 16 vCPUs (AMD EPYC).", "r²SCAN optical spectrum in VASP, 4 runs (99 to 102 atoms): 542 to 834 s each on 16 vCPUs (AMD EPYC, Intel Xeon)."]}